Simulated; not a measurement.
{"material": "Er₃Si₅ on InGaP₂(110)", "family": "semiconductors under one contact", "design": {"semiconductor": "InGaP2", "face": "(110)", "contact": "Er3Si5"}, "name": "Er₃Si₅ on InGaP₂(110)", "semiconductor": "InGaP2", "semiconductor_face": "(110)", "contact": "Er3Si5", "contact_structure": "AlB₂ type with ordered vacancies", "contact_space_group": "P-62m", "spin": "none, so any magnetic order is left out", "terminating_element": null, "segregated_element": null, "method": "Periodic cells of alternating semiconductor and contact, each with two interfaces and its own orientation of the contact, which takes the strain. The learned potential PET-MAD chose each cell's endings and arrangement. Our DFT code then relaxed all but the semiconductor's middle in r²SCAN (PAW, 480 eV). A barrier joins r²SCAN's Fermi level to the bulk's HSE06 band edges through the electrostatic potential in that middle, with spin–orbit coupling in the valence edge. It and the interface energy are means of the cell's two interfaces. The interface energy is against the bulk semiconductor and the strained contact, whose strain energy is the learned potential's, at the chemical potentials given, which are in the middle of any range that is left free, and against the pure element for any added atoms. That with no reservoir has each cell at the potentials that favour it least, of those that the two crystals allow with the difference between the two mixed elements held as given. A relaxation has settled once its forces are under 0.12 eV/Å and the next step promises under 0.03 eV, or once they are under 0.35 eV/Å and two steps have gained under 0.03 eV.", "check_against_measurements": {"summary": "The calculated electron barriers were compared with 84 published values, for cleanly laid metals and a few silicides on 16 semiconductors, and their difference between two semiconductors under one contact was 0.42 eV off (root mean square), or 0.38 eV without two partly finished cases. Diamond, SiC, GaN and ZnO were then set aside, as their barriers had been 0.6 to 1.2 eV off in separate checks of changing the contact, and on the other eleven it was 0.30 eV off, against 0.58 eV for predicting none, with barriers that were 0.16 eV too low on average, and nearly 0.4 eV on ZnS, ZnTe and CdTe. The difference between two contacts on one III–V crystal was worse than predicting none, and so was that between two nitrides or other such compounds on Si or Ge. On Ge, counting a later comparison, six of the seven contacts that were calculated under 0.35 eV measure 0.49 to 0.60. The ordered alloys, InAs, GaSb, AlSb, AlP, BP, BAs, BeTe, CdSe, the polar faces of CdS, compound contacts on any of these but Si and Ge, hole barriers, interface energies and the effect of changing the face are unchecked.", "properties": {"electron barrier": {"bar": "missed, with an error in a change of 0.42 eV, against a bar of 0.40 and 1.50 for predicting no change, once two partly finished cases are counted", "least_change_taken_as_resolved": "0.45 eV"}}, "failed": {"a barrier's change between two contacts on one III–V crystal": "an error in a change of 0.22 eV, against a bar of 0.40 and 0.17 for predicting no change", "a barrier's change between two nitrides or other such compounds on Si or Ge": "an error in a change of 0.36 eV, against a bar of 0.40 and 0.26 for predicting no change"}}, "known_limit": "Where our DFT code holds a lanthanide's 4f shell in the core, it uses pslibrary's PAW files with an added f projector. That projector was set by agreement with VASP, so a repeat in VASP isn't wholly independent.", "notes": ["the 4f electrons of Er are held in the core, as for a trivalent atom", "every interface is clean and at 0 K; the search lets the outer 3 to 4 Å of each crystal mix, which for a reactive metal can take up most or all of the contact, as that may be only 11 Å thick", "the search is short and can miss the lowest arrangement, and the barriers have no image lowering or band bending", "the k-mesh is shifted to leave out the zone's centre, so states at a band's very edge aren't sampled; a negative barrier means that the Fermi level lies in the band, and its size is rough", "VASP supplied the band edges' small steps from the k-mesh to the true extrema, and the spin–orbit shift", "the learned potential was given Y in place of Er", "the two mixed elements' chemical potentials differ as the energies of formation of InP and GaP do, or as nearly as the contact allows", "InGaP₂ is an ordered crystal, which stands for the alloy with equal parts"], "caution": "Some of these results are doubtful; see the notes after them.", "electron_barrier_eV": 0.52, "hole_barrier_eV": 1.22, "hse06_band_gap_eV": 1.73, "interface_energy_J_per_m2": -0.19, "interface_energy_with_no_reservoir_J_per_m2": 0.58, "values_are": "means over the cells", "cells_without_a_result": 0, "barrier_standard_error_eV": 0.14, "barrier_standard_error_is": "from the 0.14 eV by which such a contact's cells usually scatter", "chemical_potentials_against_the_elements_eV": {"In": -0.35, "Ga": -0.64, "P": -0.35, "Er": -0.93, "Si": -0.56}, "cells": [{"contact_face": "(11-20)", "contact_strains_percent": [1.1, -2.8], "area_angstrom2": 91.5, "formula": "Er33Ga25In28P54Si40", "electron_barrier_eV": 0.52, "hole_barrier_eV": 1.22, "interface_energy_J_per_m2": -0.19, "rough_electron_barriers_at_the_semiconductors_upper_and_lower_faces_from_the_field_in_its_middle_eV": [0.46, 0.58], "k_mesh": [4, 2, 1], "largest_force_eV_per_angstrom": 0.05, "relaxation_settled": true, "thickest_mixed_layer_angstrom": 1.8, "contact_atoms": 73, "contact_atoms_over_3.6_angstrom_from_the_semiconductors": 49, "structure_from_the_learned_potential": {"lattice_angstrom": [[8.004, 0.0, 0.0], [0.0, 11.427, 0.0], [-0.018, 2.108, 43.131]], "species": ["Si", "Si", "Si", "Si", "Si", "Si", "Si", "Si", "Si", "Si", "Er", "Er", "Er", "Er", "Er", "Er", "In", "Er", "Er", "In", "In", "In", "P", "P", "P", "P", "P", "P", "P", "P", "Ga", "Ga", "Ga", "Ga", "In", "In", "In", "In", "P", "P", "P", "P", "Ga", "P", "Ga", "P", "Ga", "P", "Ga", "P", "P", "In", "P", "In", "P", "In", "P", "In", "Ga", "P", "Ga", "P", "Ga", "P", "Ga", "P", "P", "In", "P", "In", "P", "In", "P", "In", "Ga", "P", "Ga", "P", "Ga", "P", "Ga", "P", "P", "In", "P", "In", "P", "In", "P", "In", "Ga", "P", "Ga", "P", "Ga", "P", "Ga", "P", "P", "P", "P", "P", "In", "In", "In", "In", "Ga", "Ga", "P", "Ga", "P", "Ga", "P", "P", "P", "P", "In", "In", "P", "P", "Er", "In", "In", "Ga", "P", "P", "Er", "Er", "Er", "Er", "Er", "Er", "Si", "Si", "Si", "Si", "Si", "Si", "Si", "Si", "Si", "Si", "Er", "Er", "Er", "Er", "Er", "Er", "Si", "Si", "Si", "Si", "Si", "Si", "Si", "Si", "Si", "Si", "Er", "Er", "Er", "Er", "Er", "Er", "Si", "Si", "Si", "Si", "Si", "Si", "Si", "Si", "Si", "Si", "Er", "Er", "Er", "Er", "Er", "Er"], "cartesian_positions_angstrom": [[2.013, 2.204, -16.978], [6.014, 2.188, -16.929], [6.016, 9.863, -16.864], [2.015, 9.697, -16.794], [2.017, 6.252, -16.759], [6.018, 7.721, -15.977], [6.016, 4.231, -15.733], [2.014, 4.17, -15.655], [2.013, 0.276, -15.45], [6.013, 0.291, -15.366], [7.993, 9.65, -14.733], [4.04, 9.648, -14.732], [8.005, 2.314, -14.695], [4.025, 2.315, -14.694], [4.045, 6.016, -14.611], [7.99, 6.016, -14.611], [2.011, 7.96, -12.509], [2.011, 11.51, -12.479], [6.013, 11.52, -12.452], [6.01, 7.93, -12.389], [6.011, 3.189, -12.334], [2.009, 3.168, -12.306], [4.004, 4.721, -12.12], [8.016, 4.721, -12.12], [0.009, 9.814, -11.816], [4.011, 9.816, -11.816], [2.008, 7.033, -10.092], [2.01, 1.371, -10.074], [6.013, 1.374, -10.063], [6.01, 7.009, -10.006], [4.003, 5.73, -9.975], [0.012, 5.73, -9.975], [8.011, 11.401, -9.886], [4.012, 11.402, -9.886], [2.006, 8.534, -8.062], [6.008, 8.555, -8.031], [2.006, 2.867, -7.99], [6.008, 2.877, -7.987], [4.002, 4.401, -8.009], [0.01, 4.402, -8.009], [0.011, 10.092, -7.951], [4.001, 10.093, -7.951], [8.004, 0.0, -6.003], [6.003, 7.021, -6.003], [8.004, 5.714, -6.003], [6.003, 1.308, -6.003], [4.002, 0.0, -6.003], [2.001, 7.021, -6.003], [4.002, 5.714, -6.003], [2.001, 1.308, -6.003], [8.004, 10.119, -4.002], [6.003, 8.57, -4.002], [8.004, 4.406, -4.002], [6.003, 2.857, -4.002], [4.002, 10.119, -4.002], [2.001, 8.57, -4.002], [4.002, 4.406, -4.002], [2.001, 2.857, -4.002], [8.004, 0.0, -2.001], [6.003, 7.021, -2.001], [8.004, 5.714, -2.001], [6.003, 1.308, -2.001], [4.002, 0.0, -2.001], [2.001, 7.021, -2.001], [4.002, 5.714, -2.001], [2.001, 1.308, -2.001], [8.004, 10.119, 0.0], [6.003, 8.57, 0.0], [8.004, 4.406, 0.0], [6.003, 2.857, 0.0], [4.002, 10.119, 0.0], [2.001, 8.57, 0.0], [4.002, 4.406, 0.0], [2.001, 2.857, 0.0], [8.004, 0.0, 2.001], [6.003, 7.021, 2.001], [8.004, 5.714, 2.001], [6.003, 1.308, 2.001], [4.002, 0.0, 2.001], [2.001, 7.021, 2.001], [4.002, 5.714, 2.001], [2.001, 1.308, 2.001], [8.004, 10.119, 4.002], [6.003, 8.57, 4.002], [8.004, 4.406, 4.002], [6.003, 2.857, 4.002], [4.002, 10.119, 4.002], [2.001, 8.57, 4.002], [4.002, 4.406, 4.002], [2.001, 2.857, 4.002], [8.004, 0.0, 6.003], [6.003, 7.021, 6.003], [8.004, 5.714, 6.003], [6.003, 1.308, 6.003], [4.002, 0.0, 6.003], [2.001, 7.021, 6.003], [4.002, 5.714, 6.003], [2.001, 1.308, 6.003], [3.979, 4.409, 7.964], [0.018, 4.411, 7.967], [7.977, 10.086, 8.007], [4.022, 10.089, 8.009], [6.001, 2.898, 7.965], [1.998, 8.587, 8.003], [1.997, 2.845, 8.002], [5.998, 8.511, 8.082], [4.014, 5.781, 9.877], [7.975, 5.787, 9.881], [5.998, 1.286, 9.917], [7.96, 11.377, 9.991], [1.992, 1.184, 9.928], [4.031, 11.382, 9.994], [1.995, 7.163, 10.108], [5.994, 7.056, 10.189], [3.974, 4.336, 11.796], [0.014, 4.36, 11.811], [6.004, 2.762, 11.916], [1.989, 2.668, 11.906], [7.942, 10.618, 12.27], [4.055, 10.624, 12.272], [2.01, 6.061, 12.581], [1.999, 9.145, 12.597], [5.966, 6.598, 12.871], [5.998, 9.46, 12.931], [5.998, 2.32, 14.369], [1.995, 2.412, 14.414], [4.086, 4.296, 14.828], [7.913, 4.296, 14.827], [0.022, 0.535, 14.814], [3.969, 0.536, 14.816], [7.963, 8.16, 14.956], [4.033, 8.159, 14.956], [1.995, 6.178, 15.619], [5.998, 10.096, 15.892], [1.994, 10.06, 15.89], [5.998, 6.208, 16.006], [2.0, 4.134, 16.975], [6.003, 4.064, 17.054], [1.998, 8.066, 17.159], [6.0, 0.705, 17.133], [1.997, 0.666, 17.141], [6.001, 8.16, 17.278], [0.012, 10.09, 18.174], [3.983, 10.089, 18.173], [0.009, 2.384, 18.388], [3.987, 2.385, 18.387], [0.002, 6.248, 18.274], [3.993, 6.248, 18.274], [1.996, 4.376, 19.339], [5.997, 4.359, 19.385], [1.997, 8.488, 19.593], [5.999, 8.616, 19.673], [1.999, 11.685, 19.565], [6.0, 11.676, 19.548], [1.997, 6.328, 20.596], [6.0, 6.364, 20.537], [1.999, 2.396, 20.607], [6.001, 2.376, 20.619], [-0.008, 4.367, 21.624], [4.003, 4.367, 21.624], [-0.009, 8.091, 21.77], [4.003, 8.091, 21.768], [0.002, 0.583, 21.737], [3.994, 0.583, 21.737], [1.997, 10.044, 22.557], [5.998, 10.041, 22.57], [1.998, 2.743, 22.992], [6.0, 2.769, 23.013], [1.998, 5.958, 23.007], [6.0, 6.06, 22.932], [1.998, 0.562, 23.958], [6.0, 0.581, 23.912], [1.996, 8.133, 23.979], [5.999, 8.157, 24.065], [-0.016, 10.074, 25.005], [4.013, 10.074, 25.005], [0.017, 2.416, 25.179], [3.978, 2.415, 25.18], [-0.012, 6.268, 25.164], [4.007, 6.268, 25.162]]}, "structure_relaxed_in_r2scan": {"lattice_angstrom": [[8.004, 0.0, 0.0], [0.0, 11.427, 0.0], [-0.008, 2.251, 42.739]], "species": ["Si", "Si", "Si", "Si", "Si", "Si", "Si", "Si", "Si", "Si", "Er", "Er", "Er", "Er", "Er", "Er", "In", "Er", "Er", "In", "In", "In", "P", "P", "P", "P", "P", "P", "P", "P", "Ga", "Ga", "Ga", "Ga", "In", "In", "In", "In", "P", "P", "P", "P", "Ga", "P", "Ga", "P", "Ga", "P", "Ga", "P", "P", "In", "P", "In", "P", "In", "P", "In", "Ga", "P", "Ga", "P", "Ga", "P", "Ga", "P", "P", "In", "P", "In", "P", "In", "P", "In", "Ga", "P", "Ga", "P", "Ga", "P", "Ga", "P", "P", "In", "P", "In", "P", "In", "P", "In", "Ga", "P", "Ga", "P", "Ga", "P", "Ga", "P", "P", "P", "P", "P", "In", "In", "In", "In", "Ga", "Ga", "P", "Ga", "P", "Ga", "P", "P", "P", "P", "In", "In", "P", "P", "Er", "In", "In", "Ga", "P", "P", "Er", "Er", "Er", "Er", "Er", "Er", "Si", "Si", "Si", "Si", "Si", "Si", "Si", "Si", "Si", "Si", "Er", "Er", "Er", "Er", "Er", "Er", "Si", "Si", "Si", "Si", "Si", "Si", "Si", "Si", "Si", "Si", "Er", "Er", "Er", "Er", "Er", "Er", "Si", "Si", "Si", "Si", "Si", "Si", "Si", "Si", "Si", "Si", "Er", "Er", "Er", "Er", "Er", "Er"], "cartesian_positions_angstrom": [[2.004, 2.106, -16.991], [6.006, 2.097, -16.926], [6.006, 9.716, -16.717], [2.003, 9.594, -16.622], [2.004, 6.118, -16.614], [6.006, 7.637, -15.75], [6.006, 4.127, -15.679], [2.004, 4.028, -15.525], [2.003, 0.214, -15.416], [6.005, 0.219, -15.35], [7.974, 9.62, -14.611], [4.037, 9.62, -14.611], [7.996, 2.195, -14.714], [4.014, 2.195, -14.714], [4.047, 5.896, -14.585], [7.964, 5.896, -14.586], [2.003, 7.914, -12.553], [2.002, 11.496, -12.453], [6.005, 11.538, -12.409], [6.001, 7.986, -12.408], [6.006, 3.202, -12.452], [2.003, 3.124, -12.346], [3.98, 4.701, -12.096], [8.03, 4.702, -12.096], [-0.003, 9.881, -11.802], [4.007, 9.883, -11.802], [2.003, 7.034, -10.098], [2.002, 1.36, -10.053], [6.004, 1.376, -10.057], [6.004, 7.008, -10.023], [3.996, 5.731, -9.975], [0.009, 5.732, -9.975], [8.007, 11.423, -9.876], [4.001, 11.424, -9.876], [2.002, 8.536, -8.069], [6.004, 8.555, -8.043], [2.001, 2.872, -7.994], [6.004, 2.88, -7.994], [3.999, 4.405, -7.998], [0.004, 4.405, -7.998], [0.006, 10.09, -7.947], [3.998, 10.091, -7.948], [8.004, 0.0, -6.003], [6.003, 7.021, -6.003], [8.004, 5.714, -6.003], [6.003, 1.308, -6.003], [4.002, 0.0, -6.003], [2.001, 7.021, -6.003], [4.002, 5.714, -6.003], [2.001, 1.308, -6.003], [8.004, 10.119, -4.002], [6.003, 8.57, -4.002], [8.004, 4.406, -4.002], [6.003, 2.857, -4.002], [4.002, 10.119, -4.002], [2.001, 8.57, -4.002], [4.002, 4.406, -4.002], [2.001, 2.857, -4.002], [8.004, 0.0, -2.001], [6.003, 7.021, -2.001], [8.004, 5.714, -2.001], [6.003, 1.308, -2.001], [4.002, 0.0, -2.001], [2.001, 7.021, -2.001], [4.002, 5.714, -2.001], [2.001, 1.308, -2.001], [8.004, 10.119, 0.0], [6.003, 8.57, 0.0], [8.004, 4.406, 0.0], [6.003, 2.857, 0.0], [4.002, 10.119, 0.0], [2.001, 8.57, 0.0], [4.002, 4.406, 0.0], [2.001, 2.857, 0.0], [8.004, 0.0, 2.001], [6.003, 7.021, 2.001], [8.004, 5.714, 2.001], [6.003, 1.308, 2.001], [4.002, 0.0, 2.001], [2.001, 7.021, 2.001], [4.002, 5.714, 2.001], [2.001, 1.308, 2.001], [8.004, 10.119, 4.002], [6.003, 8.57, 4.002], [8.004, 4.406, 4.002], [6.003, 2.857, 4.002], [4.002, 10.119, 4.002], [2.001, 8.57, 4.002], [4.002, 4.406, 4.002], [2.001, 2.857, 4.002], [8.004, 0.0, 6.003], [6.003, 7.021, 6.003], [8.004, 5.714, 6.003], [6.003, 1.308, 6.003], [4.002, 0.0, 6.003], [2.001, 7.021, 6.003], [4.002, 5.714, 6.003], [2.001, 1.308, 6.003], [3.999, 4.448, 8.019], [0.002, 4.448, 8.019], [7.982, 10.091, 8.0], [4.023, 10.092, 8.001], [6.002, 2.881, 8.011], [2.0, 8.587, 8.015], [2.0, 2.859, 8.03], [6.002, 8.539, 8.022], [4.039, 5.828, 9.978], [7.964, 5.828, 9.979], [6.002, 1.258, 9.966], [7.962, 11.327, 10.049], [1.999, 1.107, 9.892], [4.041, 11.328, 10.049], [2.0, 7.177, 10.161], [6.001, 7.229, 10.191], [3.966, 4.323, 11.826], [0.033, 4.326, 11.828], [6.002, 2.782, 11.952], [1.998, 2.667, 11.796], [7.853, 10.343, 12.245], [4.148, 10.344, 12.245], [2.002, 5.973, 12.628], [1.999, 8.966, 12.438], [5.994, 6.337, 13.292], [6.0, 8.803, 12.193], [5.999, 2.292, 14.413], [1.997, 2.34, 14.318], [4.067, 4.271, 14.82], [7.931, 4.272, 14.818], [-0.0, 0.5, 14.719], [3.994, 0.499, 14.719], [7.981, 8.207, 14.917], [4.016, 8.207, 14.919], [1.996, 6.202, 15.629], [5.998, 10.085, 15.859], [1.996, 10.086, 15.824], [5.999, 6.274, 15.971], [1.996, 4.176, 16.926], [5.999, 4.11, 16.966], [1.996, 8.105, 17.084], [5.998, 0.705, 17.085], [1.996, 0.72, 17.03], [5.998, 8.197, 17.262], [0.023, 10.113, 18.087], [3.969, 10.113, 18.087], [0.01, 2.414, 18.264], [3.983, 2.414, 18.264], [0.012, 6.28, 18.198], [3.981, 6.28, 18.198], [1.996, 4.397, 19.25], [5.998, 4.395, 19.282], [1.996, 8.517, 19.501], [5.998, 8.715, 19.619], [1.996, 11.707, 19.432], [5.998, 11.614, 19.468], [1.996, 6.355, 20.47], [5.998, 6.416, 20.411], [1.996, 2.408, 20.448], [5.998, 2.369, 20.421], [-0.022, 4.397, 21.457], [4.014, 4.397, 21.457], [-0.016, 8.095, 21.643], [4.008, 8.096, 21.643], [0.0, 0.631, 21.583], [3.992, 0.631, 21.583], [1.996, 10.07, 22.307], [5.998, 10.039, 22.399], [1.996, 2.741, 22.808], [5.998, 2.717, 22.769], [1.996, 5.981, 22.845], [5.998, 6.135, 22.779], [1.996, 0.554, 23.742], [5.998, 0.576, 23.699], [1.996, 8.195, 23.758], [5.998, 8.213, 24.009], [-0.006, 10.107, 24.777], [3.999, 10.107, 24.778], [0.006, 2.387, 24.956], [3.987, 2.387, 24.956], [0.02, 6.338, 24.916], [3.972, 6.338, 24.916]]}}], "notes_on_the_results": {"notes": ["in its cell the two crystals have mixed, so the interface isn't abrupt: the barrier there is that of the mixed layer found, and not of the contact's own crystal and face, and the interface energy includes the heat of that reaction, as far as this thin cell and short search let it go", "the search could add or remove atoms at the chemical potentials given, as if from a reservoir, and the interface energy includes what that gained; had the two crystals been their only source, with pure elements left over or the alloy's proportions shifted, the same cells would give 0.58 J/m², or less if those elements reacted in turn"]}, "run_times": ["structure search with the learned potential PET-MAD (180 atoms): 641 s on 16 vCPUs (AMD EPYC).", "r²SCAN relaxation in our DFT code (180 atoms): 495 s on 16 vCPUs (AMD EPYC).", "r²SCAN single point in our DFT code (180 atoms): 1,351 s on 16 vCPUs (AMD EPYC)."]}